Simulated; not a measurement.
{"formula": "Ce2ThO6", "space_group": "Immm", "property": "band gap", "method": {"name": "HSE06, without phonons or spin–orbit coupling, but for the values that name the coupling", "program": "dft", "known_error": "In our three tests on gaps that end in an empty f level, HSE06 without spin–orbit coupling lay 0 to 1.1 eV above the measured optical gap."}, "notes": ["HSE06's band edges were sought on its k-mesh, at points where the ground state's bands lie at or near their edges, and where its own levels pointed to a narrower gap. So a place that symmetry doesn't fix is usually taken from those bands, and is only rough.", "The change that spin–orbit coupling makes to the gap is from HSE06 made self-consistent with it.", "Coordinates of k are in the reciprocal axes of the conventional cell."], "structure": {"cell": {"a": 3.89, "b": 5.494, "c": 11.644}, "sites": [["Ce", "4i", 0, 0, 0.3322], ["Th", "2a", 0, 0, 0], ["O", "4h", 0, 0.2453, 0.5], ["O", "8l", 0, 0.2524, 0.169]], "relaxed_in": "r²SCAN", "starting_structure": "a calculated one from the Materials Project"}, "values": {"band_gap_eV": 3.46, "gap_type": "indirect", "valence_top_at": "near k = (0.54, 0, 0)", "conduction_bottom_at": "zone-boundary point k = (0.5, 0.5, 0)", "least_direct_gap_eV": 3.56, "least_direct_gap_at": "near k = (0, 0, 0.33)", "band_gap_with_spin_orbit_eV": 3.33, "least_direct_gap_with_spin_orbit_eV": 3.41}, "ground_state": {"method": "r²SCAN", "program": "dft", "energy_above_hull_meV_per_atom": 7, "band_gap_eV": 2.13, "band_gap_with_spin_orbit_eV": 2.0, "magnetic_order": "none"}, "run_times": {"this_property": ["HSE06 single point with band energies, 2 runs (9 atoms, bands at 5 k-points): 18 s (36 k-points) and 35 s (72 k-points) on 16 vCPUs (AMD EPYC).", "HSE06+SOC single point with band energies (9 atoms, 36 k-points, bands at 5 k-points): 1.9 min on 16 vCPUs (AMD EPYC).", "Together these used 44 vCPU-minutes."]}}